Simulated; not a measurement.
{"title": "HF breaking the Ge–O back bond of (*O)₃GeF, on α-cristobalite SiO₂(101) with 4.9 single silanols per nm²", "sort": "cleavage of a back bond", "process": "chemical etching, by neutral molecules or atoms in a vacuum, with no ions, light or solvent", "equation": "(*O)₃GeF + HF(g) → (*O)₂GeF₂ + *OH", "notation": "A star marks an atom that is bound to the rest of the solid, a dot a dangling bond, and (g) one molecule or atom in the gas.", "surface": "α-cristobalite SiO₂(101) with 4.9 single silanols per nm². Ge took the place of the reacting Si atom. On the reacting Ge atom, F took the place of OH.", "molecules": ["HF, hydrogen fluoride"], "series": [{"series": "A molecule breaks one of a surface atom's bonds (the proton's relay: none; the surface: α-cristobalite SiO₂(101) with 4.9 single silanols per nm²; the site: 1; the bond: to *O (a back bond); the atom's end groups: F; the atom's bonds to the solid: 3; the reacting element: Ge)", "what_changes": "the etchant", "here": "HF"}, {"series": "A molecule breaks one of a surface atom's bonds (the etchant: HF; the surface: α-cristobalite SiO₂(101) with 4.9 single silanols per nm²; the site: 1; the bond: to *O (a back bond); the atom's end groups: F; the atom's bonds to the solid: 3; the reacting element: Ge)", "what_changes": "the proton's relay", "here": "none"}, {"series": "A molecule breaks one of a surface atom's bonds (the etchant: HF; the proton's relay: none; the surface: α-cristobalite SiO₂(101) with 4.9 single silanols per nm²; the site: 1; the bond: to *O (a back bond); the atom's end groups: F; the atom's bonds to the solid: 3)", "what_changes": "the reacting element", "here": "Ge"}, {"series": "A molecule breaks one of a surface atom's bonds (the etchant: HF; the proton's relay: none; the surface: α-cristobalite SiO₂(101) with 4.9 single silanols per nm²; the site: 1; the atom's end groups at first: F; the reacting element: Ge; the kind of bond: one to the solid; the earlier steps' gas: HF)", "what_changes": "the number of earlier steps on that atom", "here": "0, (*O)₃GeF, bond to *O (a back bond)"}], "method": {"slab": "The slab was cut from the bulk crystal, with two sheets of tetrahedra. Its lowest layers are held at the bulk's places, and their cut bonds are capped with H. Its top was annealed with the learned potential PET-MAD-S 1.6, and r²SCAN+rVV10 then chose among several forms. For this record DFT relaxed all but the 40 held atoms of the slab's 111 (GeSi₃₁H₁₅O₆₃F), in a periodic cell of 12.86 by 12.86 Å at 99° (1.63 nm²) that is 22.5 Å high. The cell's sides and the held atoms' places were set beforehand, with our DFT code, another plane-wave PAW code.", "dft": "Plane-wave PAW DFT in VASP 6.6.1, with a cutoff of 500 eV, the Γ point alone, Gaussian smearing of 0.01 eV and a dipole correction. Each gas is one molecule in a box, at the same cutoff. The PAW datasets are VASP's F_GW_new, Ge_d, H_GW, O_GW_new and Si, whose projectors are applied in real space on slabs. Structures were converged on r²SCAN+rVV10's own forces, to 0.03 eV/Å unless a doubt says otherwise, by our optimiser, in which a learned potential only chooses the next point. Each energy is then a single point from a fresh start, with its total moment held at a whole number. Where a closed shell on a slab had orbitals that polarise easily, or a narrow gap, a start with opposed moments was tried too, and a triplet if that won, if the gap was narrow or, in r²SCAN+rVV10, if one atom had filled and empty levels close together. A molecule with a small gap was tried at other total moments. Other methods began from r²SCAN+rVV10's moments, and on a slab kept an open shell's total. The lowest state is given, and that search can miss a lower one. The values in HSE06-D3(BJ), rev-vdW-DF2 and RPBE are such single points on r²SCAN+rVV10's structures, and not those methods' own minima or saddles. RPBE has no dispersion term, so can put a state that dispersion binds, as it does a large adsorbed molecule, far too high. Short launches in RPBE start each run, seed its spins, and print the charges of r²SCAN+rVV10's orbitals, which they then hold still. Their energies and forces, of which VASP can warn, aren't used. HSE06's exact exchange is on VASP's coarser grid (PRECFOCK = Fast), which by an estimate puts about 1% of such cases off by 0.02 to 0.05 eV, or over 10% of a small value.", "search": "Paths were searched with the potential PET-MAD (PET-MAD-S 1.6, learned from r²SCAN without spin), with D3(BJ) added. From 3 choices of reacting atoms it relaxed 179 poses with the bonds half made, tried to climb from 27 of them to saddles, and drove the bonds from 16 other starts, and found 41 paths, repeats included. 3 of the lowest paths were then tried in DFT. Each saddle has a negative curvature in DFT, and was followed down on both sides. A lower path, or another reaction altogether, may exist. Any barrier between the gas and the path's start wasn't searched for in DFT. Beside those counts, a second search from 37 new starts, with another learned potential, offered DFT one further path. The lowest product was also sought by a second search, from new starts. ", "clusters": "A value “on a cluster” is the slab's in HSE06-D3(BJ), plus the named method's less HSE06-D3(BJ)'s on H6F2GeO3Si, which is cut from each structure around the reacting atoms, with H on its 5 cut bonds. A gas is its own cluster. Those runs are PySCF's, all-electron and scalar-relativistic (X2C), with density fitting and no counterpoise correction. The functionals are in x2c-TZVPPall with added diffuse functions, and the VV10 and rVV10 terms are evaluated on densities that were converged without them. CCSD(T) is on restricted Hartree–Fock orbitals in x2c-TZVPPall, with a frozen core, and without the empty natural orbitals that MP2 and HSE06 hardly fill. MP2 adds those orbitals and the step to x2c-QZVPPall with diffuse functions, without extrapolating. Whatever the cluster leaves out, such as most of a molecule's binding by dispersion, stays the hybrid's. As a test of the cut, the change from r²SCAN+rVV10 to HSE06-D3(BJ) in the barrier differs by 0.00 eV between cluster and slab, or 0% of that value. In six steps of deposition, ωB97M-V's values on a cluster lay a mean 0.07 eV (6%) from its values on the whole slab in our DFT code, mostly binding more, and 0.19 eV (25%) for one adsorption.", "zero_point_terms": "They are harmonic, from the vibrations of 8 atoms at and around the reacting bonds, with all the others held. DFT's are from central differences of 0.03 Å, which soften the turning of an X–H, so that a free H₂'s or HF's reads up to about 200i cm⁻¹. "}, "known_errors": ["Where 17 saddles from the same search were set against experiments, mostly for small molecules on silicon and metals, r²SCAN+rVV10's energy from the gas was off by 0.38 eV on average (70% of their mean size), and too low in 16. Against seven measured activation energies of eliminations from silanes, halodisilanes and germanes in the gas, r²SCAN+rVV10 with zero-point terms was off by 0.18 eV on average (8%), and missed our mark on the changes between like reactions (0.28 eV off, or about 100% of their mean size). On those molecules ωB97M-V (7%) and CCSD(T) (5%) met our marks. The highest step of one atom's removal didn't predict the measured activation energies of eight whole etches of Si and SiO₂, and missed our mark. Three of those, all by halogens or their atoms, had a stage for which no path to a stable product was found, and the other five were off by 0.8 eV on average (about 80%). These checks, and any counts of repeated searches, are from calculations in our DFT code, another code. The quickest 26 of 28 steps that were searched afresh in both codes had the same sort of outcome, though in one a search found only a part of the path. Their r²SCAN+rVV10 barriers and other energies differed by a mean 0.018 eV (under 2%), and by at most 0.05 eV but for two reaction energies (0.13 and 0.28 eV), whose searches probably found different products. The other 2 weren't compared.", "In a random 44 steps with a whole barrier, a harder search from another seed moved that by a mean 0.04 eV (3%), and lowered no highest saddle by over 0.05 eV, but in two it found only a barrier 0.3 or 0.5 eV (5 or 48%) higher. Of eight with a partial or stray path, it lowered one by 1.05 eV (75% of those barriers' mean). Of 11 with no barrier, it gave a saddle in one. ", "Energies are electronic ones, extrapolated to no smearing, with no zero-point, thermal or entropy terms and no spin–orbit coupling. They hold for this slab and coverage, and the slab's size wasn't varied for this case."], "reacting_bonds": {"mechanism_searched": "The reacting Ge atom gains F, and the O atom from which it parts gains H.", "site_and_mechanism": "directly", "bonds_to_form": ["Ge81–F112", "O78–H113"], "bonds_to_break": ["F112–H113", "Ge81–O78"]}, "outcome": "One saddle was found on the path. ", "values": [{"quantity": "barrier", "definition": "The energy of the saddle less that of the adsorbed complex. The path itself starts 0.11 eV above the latter, and no barrier between those two was calculated.", "eV": {"r²SCAN+rVV10": 1.11, "CCSD(T) on a cluster": 1.43, "HSE06-D3(BJ)": 1.26, "rev-vdW-DF2": 1.13, "RPBE": 1.21, "ωB97M-V on a cluster": 1.27}, "agreement": "The slab's 3 methods with dispersion span 0.15 eV, or 14% of r²SCAN+rVV10's value.", "zero_point_term_to_add_eV": {"r²SCAN+rVV10": -0.07}}, {"quantity": "saddle's energy from the gas", "definition": "The energy of the saddle less that of the reactants apart. It's negative where the saddle lies below the gas's level.", "eV": {"r²SCAN+rVV10": 0.42, "CCSD(T) on a cluster": 0.81, "HSE06-D3(BJ)": 0.64, "rev-vdW-DF2": 0.5, "RPBE": 0.85, "ωB97M-V on a cluster": 0.65}, "agreement": "The slab's 3 methods with dispersion agree on the sign, and span 0.22 eV, or 52% of r²SCAN+rVV10's value. RPBE, without dispersion, has the same sign as r²SCAN+rVV10.", "zero_point_term_to_add_eV": {"r²SCAN+rVV10": 0.01}}, {"quantity": "reverse barrier", "definition": "The energy of the saddle less that of intermediate 1. Each method takes its own largest such value, among the sound states that it calculated, so in CCSD(T) on a cluster, HSE06-D3(BJ) and RPBE it's from the path's end to the saddle.", "eV": {"r²SCAN+rVV10": 0.32, "CCSD(T) on a cluster": 0.44, "HSE06-D3(BJ)": 0.32, "rev-vdW-DF2": 0.27, "RPBE": 0.31, "ωB97M-V on a cluster": 0.38}, "agreement": "The slab's 3 methods with dispersion span 0.05 eV, or 16% of r²SCAN+rVV10's value.", "zero_point_term_to_add_eV": {"r²SCAN+rVV10": -0.11}}, {"quantity": "adsorption energy", "definition": "The energy of the adsorbed complex less that of the reactants apart. It's negative where the gas binds, before it reacts. Only places near the reacting sites were searched.", "eV": {"r²SCAN+rVV10": -0.69, "CCSD(T) on a cluster": -0.61, "HSE06-D3(BJ)": -0.62, "rev-vdW-DF2": -0.63, "RPBE": -0.35, "ωB97M-V on a cluster": -0.62}, "agreement": "The slab's 3 methods with dispersion agree on the sign, and span 0.07 eV, or 10% of r²SCAN+rVV10's value. RPBE, without dispersion, has the same sign as r²SCAN+rVV10.", "zero_point_term_to_add_eV": {"r²SCAN+rVV10": 0.08}}, {"quantity": "reaction energy", "definition": "The energy of the path's end less that of the reactants apart. It's negative where the step releases energy. The product is the minimum in which this path ends, and may not be the lowest.", "eV": {"r²SCAN+rVV10": 0.17, "CCSD(T) on a cluster": 0.38, "HSE06-D3(BJ)": 0.32, "rev-vdW-DF2": 0.3, "RPBE": 0.54, "ωB97M-V on a cluster": 0.27}, "agreement": "The slab's 3 methods with dispersion agree on the sign, and span 0.15 eV, or 88% of r²SCAN+rVV10's value. RPBE, without dispersion, has the same sign as r²SCAN+rVV10.", "zero_point_term_to_add_eV": {"r²SCAN+rVV10": 0.11}}, {"quantity": "reaction energy to the lowest product found", "definition": "The same equation's energy, to the lowest product of a separate search over sites and conformers, which a learned potential proposed and DFT relaxed. No path to that product is given. This case's series take this value. Its route or site: directly. In it O57 is bonded to H113 and Si53; Ge81 is bonded to F112, F111, O85 and O78; F112 is bonded to Ge81; H113 is bonded to O57.", "eV": {"r²SCAN+rVV10": -0.35, "HSE06-D3(BJ)": -0.19, "rev-vdW-DF2": -0.24, "RPBE": 0.06}, "agreement": "The slab's 3 methods with dispersion agree on the sign, and span 0.16 eV, or 46% of r²SCAN+rVV10's value. RPBE, without dispersion, has the opposite sign to r²SCAN+rVV10."}], "rate_constants": {"about": "log₁₀ of rates in s⁻¹ over one saddle at one site, by harmonic transition-state theory. Each takes its method's energies, and r²SCAN+rVV10's quantum vibrations of the atoms that the zero-point terms cover, with those under 50 cm⁻¹ raised to that. The spread is that of the methods with dispersion. It isn't the whole error, since tunnelling, other paths, anharmonic motion and the other atoms' entropy are left out. None is given where a barrier is too low for the theory, or from a molecule that the method binds by under 3kT. They haven't been checked against measurements, and aren't rates of growth or etching.", "tables": [{"of": "From the gas over the saddle. It's for a free site and an ideal gas at 1 Torr, and holds while adsorbed molecules mostly desorb again. None is given where they would mostly fill the site.", "rates": [{"celsius": 25, "log10_per_second": {"r²SCAN+rVV10": null, "CCSD(T) on a cluster": -11.0, "HSE06-D3(BJ)": -8.1, "rev-vdW-DF2": -5.7, "RPBE": -11.6, "ωB97M-V on a cluster": -8.2}}, {"celsius": 250, "log10_per_second": {"r²SCAN+rVV10": -1.5, "CCSD(T) on a cluster": -5.3, "HSE06-D3(BJ)": -3.6, "rev-vdW-DF2": -2.3, "RPBE": -5.6, "ωB97M-V on a cluster": -3.7}, "spread_in_decades": 3.8}, {"celsius": 600, "log10_per_second": {"r²SCAN+rVV10": 0.1, "CCSD(T) on a cluster": -2.1, "HSE06-D3(BJ)": -1.2, "rev-vdW-DF2": -0.3, "RPBE": -2.4, "ωB97M-V on a cluster": -1.2}, "spread_in_decades": 2.2}]}, {"of": "From the adsorbed complex over the saddle. The molecule can desorb instead, so this doesn't rank gases by how readily they react.", "rates": [{"celsius": 25, "log10_per_second": {"r²SCAN+rVV10": -5.4, "CCSD(T) on a cluster": -10.7, "HSE06-D3(BJ)": -7.9, "rev-vdW-DF2": -5.6, "RPBE": -7.0, "ωB97M-V on a cluster": -8.1}, "spread_in_decades": 5.3}, {"celsius": 250, "log10_per_second": {"r²SCAN+rVV10": 2.2, "CCSD(T) on a cluster": -0.9, "HSE06-D3(BJ)": 0.7, "rev-vdW-DF2": 2.0, "RPBE": 1.3, "ωB97M-V on a cluster": 0.6}, "spread_in_decades": 3.1}, {"celsius": 600, "log10_per_second": {"r²SCAN+rVV10": 6.2, "CCSD(T) on a cluster": 4.3, "HSE06-D3(BJ)": 5.3, "rev-vdW-DF2": 6.1, "RPBE": 5.6, "ωB97M-V on a cluster": 5.2}, "spread_in_decades": 1.9}]}, {"of": "Backwards from intermediate 1 over the saddle. In CCSD(T) on a cluster and RPBE another of the path's rises is larger, so there the step can be slower than this.", "rates": [{"celsius": 25, "log10_per_second": {"r²SCAN+rVV10": 8.9, "CCSD(T) on a cluster": 8.0, "HSE06-D3(BJ)": 9.1, "rev-vdW-DF2": 9.8, "RPBE": 9.9, "ωB97M-V on a cluster": 8.0}, "spread_in_decades": 1.8}, {"celsius": 250, "log10_per_second": {"r²SCAN+rVV10": 10.6, "CCSD(T) on a cluster": 10.1, "HSE06-D3(BJ)": 10.7, "rev-vdW-DF2": 11.1, "RPBE": 11.1, "ωB97M-V on a cluster": 10.1}, "spread_in_decades": 1.0}, {"celsius": 600, "log10_per_second": {"r²SCAN+rVV10": 11.5, "CCSD(T) on a cluster": 11.2, "HSE06-D3(BJ)": 11.6, "rev-vdW-DF2": 11.8, "RPBE": 11.8, "ωB97M-V on a cluster": 11.2}, "spread_in_decades": 0.6}]}]}, "notes": ["Where two minima follow each other on the path, the saddle between them wasn't located. They can differ in conformation or in bonding.", "No saddle was located between intermediate 1 and the path's end. But a chain of 14 DFT points joins them, in steps of at most 0.45 Å for an atom and 0.15 Å for a bond, and in r²SCAN+rVV10 its top lies at +0.18 eV, against +0.42 eV for the saddle."], "states": {"about": "All of these are r²SCAN+rVV10's, unless a key names another method. An atom's number is its place in the cell, and a bonded neighbour is any atom within about 1.3 times the sum of the covalent radii, which at a saddle can be a mere contact. Energies count from the surface before the step, with any arriving gas far away. An imaginary wavenumber is from DFT's curvature along a direction that the optimiser's model gave, so its size is roughly a lower limit. Stiff vibrations are the harmonic ones above 1300 cm⁻¹, of the atoms around the reacting bonds alone. A slab's gap and edges are those of the whole thin slab at its k-points, surface states and underside included, so they aren't the material's own. Where a molecule has no bound empty level, its LUMO is a state of its box. The dipole is the whole cell's, and is positive where its positive end is on top. Bader's charges are from VASP's smooth valence density, in basins that critic2 found, and in tests lay up to 0.23 e from those of our DFT code (about 6% of Si's, and 10% of H's). ", "in_order": [{"state": "the surface before the step", "is": "a minimum", "lengths_Å": {"Ge81–O78": 1.73}, "bonded_neighbours_Å": {"O78": "Si54 1.63, Ge81 1.73", "Ge81": "F111 1.71, O85 1.73, O57 1.73, O78 1.73"}, "bader_charges_e": {"O78": -1.45, "Ge81": 2.59}, "gap_eV": {"r²SCAN+rVV10": 6.29, "HSE06-D3(BJ)": 7.53}, "band_edges_from_the_vacuum_eV": {"r²SCAN+rVV10": {"highest_filled": -8.28, "lowest_empty": -1.99}, "HSE06-D3(BJ)": {"highest_filled": -9.2, "lowest_empty": -1.67}}, "dipole_e_Å": -0.12, "angles_deg": {"Ge81–O78–Si54": 132}}, {"state": "the arriving gas", "is": "a molecule of HF", "lengths_Å": {"F112–H113": 0.92}, "stiff_vibrations_per_cm": [4055], "bonded_neighbours_Å": {"F112": "H113 0.92", "H113": "F112 0.92"}, "bader_charges_e": {"F112": -0.77, "H113": 0.77}, "homo_lumo_gap_eV": {"r²SCAN+rVV10": 9.72, "HSE06-D3(BJ)": 10.73}}, {"state": "the adsorbed complex", "is": "a minimum off the path, the lowest that was found with the gas whole, which may lie at another site", "energy_eV": -0.69, "lengths_Å": {"F112–H113": 0.95, "H113–O97": 1.65, "F112–H102": 1.84}, "stiff_vibrations_per_cm": [3376], "bonded_neighbours_Å": {"O97": "H101 0.97, Si73 1.64", "H102": "O98 0.97", "F112": "H113 0.95", "H113": "F112 0.95"}, "bader_charges_e": {"O97": -1.48, "H102": 0.69, "F112": -0.79, "H113": 0.76, "sum over the atoms from the gas": -0.03}, "gap_eV": {"r²SCAN+rVV10": 6.26, "HSE06-D3(BJ)": 7.52}, "dipole_e_Å": -0.31}, {"state": "the path's start", "is": "a minimum", "energy_eV": -0.57, "lengths_Å": {"Ge81–F112": 3.75, "O78–H113": 2.97, "F112–H113": 0.96, "Ge81–O78": 1.73}}, {"state": "the saddle", "is": "a saddle", "energy_eV": 0.42, "lengths_Å": {"Ge81–F112": 1.99, "O78–H113": 1.15, "F112–H113": 1.22, "Ge81–O78": 1.86}, "angles_deg": {"H113–F112–Ge81": 75, "O78–Ge81–F112": 69, "F112–H113–O78": 134, "Ge81–O78–H113": 82}, "imaginary_wavenumber_per_cm": 565, "stiff_vibrations_per_cm": [1965], "bonded_neighbours_Å": {"O78": "H113 1.15, Si54 1.66, Ge81 1.86", "Ge81": "O85 1.73, O57 1.77, O78 1.86, F111 1.74, F112 1.99", "F112": "H113 1.22, Ge81 1.99", "H113": "O78 1.15, F112 1.22"}, "bader_charges_e": {"O78": -1.45, "Ge81": 2.63, "F112": -0.73, "H113": 0.69, "sum over the atoms from the gas": -0.04}, "gap_eV": {"r²SCAN+rVV10": 5.85, "HSE06-D3(BJ)": 7.13}, "dipole_e_Å": -0.04}, {"state": "intermediate 1", "is": "a minimum", "energy_eV": 0.1, "lengths_Å": {"Ge81–F112": 1.76, "O78–H113": 0.98, "F112–H113": 1.88, "Ge81–O78": 2.03}, "stiff_vibrations_per_cm": [3519], "bonded_neighbours_Å": {"O78": "H113 0.98, Si54 1.68, Ge81 2.03", "Ge81": "O85 1.74, O57 1.78, O78 2.03, F112 1.76, F111 1.77", "F112": "Ge81 1.76", "H113": "O78 0.98"}, "bader_charges_e": {"O78": -1.45, "Ge81": 2.63, "F112": -0.72, "H113": 0.7, "sum over the atoms from the gas": -0.02}, "gap_eV": {"r²SCAN+rVV10": 5.81, "HSE06-D3(BJ)": 7.08}, "dipole_e_Å": 0.05}, {"state": "the path's end", "is": "a minimum", "energy_eV": 0.17, "lengths_Å": {"Ge81–F112": 1.73, "O78–H113": 0.97, "F112–H113": 1.91, "Ge81–O78": 2.51}, "stiff_vibrations_per_cm": [3675], "bonded_neighbours_Å": {"O78": "H113 0.97, Si54 1.63", "Ge81": "O85 1.72, O57 1.75, F111 1.72, F112 1.73", "F112": "Ge81 1.73", "H113": "O78 0.97"}, "bader_charges_e": {"O78": -1.47, "Ge81": 2.61, "F112": -0.71, "H113": 0.68, "sum over the atoms from the gas": -0.03}, "gap_eV": {"r²SCAN+rVV10": 5.94, "HSE06-D3(BJ)": 7.17}, "dipole_e_Å": 0.06}]}, "structures": {"about": "Positions in Å of the reacting groups and the atoms that hold them, with the vacuum along +z. The minima and saddles are r²SCAN+rVV10's. The slab is periodic in its plane, so two bonded atoms may be printed a cell apart.", "the path's start": "Si54 4.59 0.45 11.33; O57 7.28 -1.60 11.56; O78 5.75 0.56 12.47; Ge81 7.18 -0.36 12.77; O85 8.54 0.68 12.92; F111 6.97 -1.20 14.25; F112 4.44 0.28 15.25; H113 4.10 -0.45 14.72", "the saddle": "Si54 4.53 0.38 11.27; O57 7.30 -1.52 11.59; O78 5.70 0.42 12.44; Ge81 7.24 -0.48 13.01; O85 8.58 0.60 12.94; F111 7.26 -1.76 14.19; F112 6.43 0.59 14.49; H113 5.69 0.76 13.54", "the path's end": "Si54 4.59 0.38 11.26; O57 7.37 -1.76 11.96; O78 5.74 0.49 12.42; Ge81 7.73 -0.74 13.33; O85 8.50 0.75 12.96; F111 8.79 -1.55 14.42; F112 6.45 -0.64 14.49; H113 5.37 0.41 13.32"}, "run_times": ["search for the lowest product with the learned potential PET-MAD and D3(BJ) (113 atoms): 636 s on 16 vCPUs (AMD EPYC).", "search for the step's paths with the learned potential PET-MAD and D3(BJ) (113 atoms): 2,741 s on 16 vCPUs (AMD EPYC).", "starts for a second search with the learned potential PET-MAD and D3(BJ) (113 atoms): 416 s on 8 vCPUs (AMD EPYC).", "searches for saddles and their ends with a learned potential, and not DFT (113 atoms): 64 s on one shared H100.", "single points on a second search's paths with the learned potential PET-MAD and D3(BJ) (113 atoms): 105 s on 4 vCPUs (AMD EPYC).", "first guesses at the step's saddles with the learned potential PET-MAD and D3(BJ) (113 atoms): 399 s on 16 vCPUs (AMD EPYC).", "relaxations with a learned potential, and not DFT (113 atoms): 46 s on one shared H100.", "checks of the proposed structures with the learned potential PET-MAD and D3(BJ) (113 atoms): 28 s on 8 vCPUs (AMD EPYC).", "single points of a molecule or a capped cluster in HSE06-D3(BJ), ωB97M-V, r²SCAN+rVV10, in a triple-zeta basis, in PySCF, 6 runs (2 to 13 atoms): 10 to 127 s each on 8 vCPUs (AMD EPYC).", "CCSD(T) of a molecule or a capped cluster in a triple-zeta basis, with MP2 in a quadruple-zeta one, in PySCF, 5 runs (11 to 13 atoms): 163 to 408 s each on 16 vCPUs (AMD EPYC, Intel Xeon).", "CCSD(T) of a molecule or a capped cluster in a triple-zeta basis, with MP2 in a quadruple-zeta one, in PySCF (2 atoms): 10 s on 8 vCPUs (AMD EPYC)."]}